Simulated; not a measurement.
{"material": "amorphous As₂₉Te₇₁", "family": "infrared chalcogenide glasses", "design": {"base": "Te", "second": "As", "second_percent": 29, "third": null, "third_percent": 0, "fourth": null, "fourth_percent": 0}, "nominal_atomic_percent": {"As": 29.0, "Te": 71.0}, "method": "One cell of this glass. A learned potential (a NEP) made a melt of about 100 atoms at 1400 K. The DFT code then cooled it on r²SCAN+rVV10's own forces, from 1200 to 300 K at 14 K/ps under 0.3 GPa, at Γ, with large-core PAW datasets, a cutoff of 300 eV, a smearing of 0.15 eV, steps of 12 fs and a loose convergence of the electrons. It then relaxed the atoms and the volume at 0 K, with its usual datasets. One cell's values scatter about the glass's. The load was chosen to bring six trial glasses near their measured densities when a learned potential cooled them. So fast a quench leaves more disorder than a real glass has, and the composition may really crystallise or unmix. The DFT code calculated the cells in r²SCAN+rVV10 at Γ, without spin. A cell counts as relaxed if no force is over 0.15 eV/Å. A learned potential proposes how the ions follow a strain or a field, and directions in which it slides are pinned. That can leave one cell's modulus a fifth too high. The moduli are Voigt's averages, an upper bound. Neighbours are counted within 0.4 Å of the sum of their covalent radii but not across four-membered rings, and their means are over the atoms. The mean bond length averages each kind of bond's median. The formation energy is from the elements' crystals, in the same build and at the same cutoff but on their own k-meshes, with no correction. The electrons' responses are plain r²SCAN's. ε∞ and the Born charges are by perturbation theory, on a shifted 2×2×2 mesh. The spectrum is the DFT code's, of independent electrons on a 2×2×2 mesh, with the empty bands raised by HSE06's shift. Tauc's line is fitted where α is 100,000 to 400,000 per cm. The index is at 1550 nm, from that spectrum alone. The index leaves out the defects' absorption, below the Tauc gap or under 0.25 eV in r²SCAN. From that cut up to the foot of the range of Tauc's fit, or to 0.2 eV above the cut if that is higher, ε₂ is capped by a curve of Tauc's form, (1 − cut/E)², which is scaled to meet the spectrum there, so that ε₂ falls to zero with no step. That shape is a choice. The cut, and the share of ε₂ that the cap keeps, are the whole glass's. A nearly gapless cell's index can be a fifth from the others'. In plain r²SCAN this cell's gap is 0.76 eV at Γ, but 0.59 eV on the spectrum's mesh, so a gap at Γ overstates its band gap.", "check_against_measurements": "None of these values has been checked against measurements.", "atoms_in_the_cell": {"As": 28, "Te": 69}, "density_g_per_cm3": 5.419, "youngs_modulus_gpa": null, "mean_coordination": 2.351, "mean_bond_length_angstrom": 2.689, "formation_energy_ev_per_atom": 0.11, "static_dielectric_constant": 23.101, "refractive_index": 4.16, "tauc_gap_ev": 0.785, "bulk_modulus_gpa": null, "shear_modulus_gpa": null, "electronic_dielectric_constant": 15.462, "hse06_gap_between_levels_at_gamma_ev": 1.088, "failures": [], "structure_relaxed_by_dft": {"cubic_cell_side_angstrom": 14.949, "positions_angstrom": {"As": [[13.759, 10.63, 12.322], [9.881, 2.572, 11.031], [13.35, 11.704, 5.873], [14.487, 9.848, 4.701], [11.899, 14.795, 3.725], [11.686, 11.945, 0.734], [11.944, 13.803, 8.899], [7.731, 10.402, 6.74], [5.59, 7.913, 4.494], [9.855, 4.793, 0.803], [8.896, 2.022, 13.257], [1.514, 0.408, 8.881], [5.682, 8.307, 11.202], [12.57, 4.773, 9.209], [10.234, 9.52, 12.949], [14.109, 2.825, 9.603], [3.5, 12.519, 10.403], [6.576, 4.124, 3.13], [3.252, 8.418, 3.75], [9.446, 8.86, 9.481], [14.685, 5.428, 3.643], [2.462, 1.809, 1.354], [2.025, 10.552, 10.891], [9.929, 8.638, 0.312], [6.348, 3.028, 0.893], [12.406, 8.536, 12.273], [14.393, 14.852, 3.441], [14.499, 3.046, 12.027]], "Te": [[5.787, 0.584, 3.019], [11.43, 12.251, 4.157], [0.397, 14.033, 10.884], [8.839, 14.352, 13.04], [9.362, 11.416, 10.246], [3.919, 3.601, 0.015], [1.303, 10.993, 3.036], [4.047, 11.744, 4.475], [12.126, 4.392, 6.621], [5.985, 10.67, 12.474], [2.973, 13.352, 8.005], [3.592, 2.23, 6.594], [8.348, 5.521, 8.733], [1.874, 7.087, 5.691], [3.147, 6.581, 1.843], [6.421, 8.94, 14.783], [11.323, 8.747, 5.542], [6.867, 12.172, 4.92], [10.425, 2.314, 7.393], [14.079, 12.315, 9.119], [0.97, 2.79, 5.989], [2.129, 4.327, 3.908], [11.099, 2.9, 14.428], [9.152, 11.048, 1.011], [5.063, 10.332, 2.118], [6.917, 14.278, 6.756], [11.455, 14.549, 1.058], [12.405, 8.477, 1.269], [6.577, 6.641, 2.375], [5.806, 11.584, 9.521], [5.503, 13.116, 0.173], [8.947, 0.455, 9.78], [1.533, 4.506, 8.924], [6.251, 3.072, 11.578], [7.384, 4.55, 6.319], [11.604, 6.958, 3.442], [12.578, 0.496, 6.908], [0.097, 2.554, 0.451], [2.754, 10.676, 13.392], [13.375, 3.392, 2.532], [13.153, 5.186, 12.811], [0.401, 6.764, 1.473], [14.526, 6.476, 8.771], [14.771, 12.906, 1.676], [8.029, 0.934, 4.839], [1.146, 9.601, 6.74], [2.048, 4.682, 11.775], [5.504, 9.335, 7.754], [7.562, 5.01, 14.445], [5.999, 1.033, 9.722], [9.137, 3.545, 3.023], [4.633, 14.927, 13.146], [3.144, 1.728, 10.469], [10.295, 12.063, 7.726], [7.995, 14.25, 0.791], [0.495, 6.826, 12.534], [5.891, 5.246, 9.918], [5.017, 5.982, 6.268], [0.137, 10.124, 14.487], [12.028, 12.454, 13.087], [3.776, 0.054, 4.827], [4.82, 7.115, 13.376], [12.272, 1.385, 11.267], [12.057, 8.556, 9.618], [2.147, 0.071, 14.301], [3.243, 8.422, 9.979], [0.115, 13.679, 5.666], [8.859, 7.611, 11.728], [8.484, 8.574, 5.082]]}}, "notes_on_the_results": {"why_null": "Values of youngs_modulus_gpa, bulk_modulus_gpa and shear_modulus_gpa that aren't known to be sound are left out."}, "run_times": ["melt and quench on a learned NEP in LAMMPS, and an anneal on PET-MAD-S 1.6, of which only 4 hot melts are used here, 6 runs (97 to 103 atoms): 761 to 1,151 s each on 4 vCPUs (AMD EPYC, Intel Xeon).", "r²SCAN+rVV10 dynamics in the DFT code, for one of a quench's four stages, 16 runs (97 to 103 atoms): 132 to 246 s each on one H100.", "r²SCAN+rVV10 relaxation, 4 runs (97 to 103 atoms): 447 to 718 s each on 8 vCPUs (Intel Xeon).", "r²SCAN optical spectrum and HSE06 levels in the DFT code, 4 runs (97 to 103 atoms): 254 to 525 s each on 16 vCPUs (Intel Xeon).", "r²SCAN+rVV10 elastic constants in the DFT code, with the ions' moves proposed by the learned potential PET-MAD-S 1.6, 4 runs (97 to 103 atoms): 241 to 376 s each on 16 vCPUs (AMD EPYC).", "r²SCAN response to a field in the DFT code, 4 runs (97 to 103 atoms): 25 to 44 s each on one H100.", "r²SCAN+rVV10 force constants in the DFT code, along moves proposed by the learned potential PET-MAD-S 1.6, 4 runs (97 to 103 atoms): 147 to 338 s each on 16 vCPUs (AMD EPYC, Intel Xeon)."]}